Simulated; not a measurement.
{"formula": "Ta2NbW", "space_group": "P4/mmm", "property": "optical response and colour of a metal", "method": {"name": "r²SCAN", "program": "dft", "known_error": "In our tests on 21 metals, its reflectance near 633 nm missed the measured one by 4 percentage points in the median, but by 19 to 28 in copper, TiN and AuAl₂, and in an earlier test by 38 in VN."}, "notes": ["The spectrum is that of independent particles, without local fields or spin–orbit coupling. The free electrons' damping isn't calculated, but taken as 0.1 eV. The transitions between bands are smeared by 0.1 eV, and their lifetimes, which would smooth peaks and dips, are left out.", "A reflectance is a flat surface's at normal incidence, and the colour is that of its mirror reflection in daylight. They and ε are means over polarisations. The film is free-standing and has that mean ε, and the sunlight is AM1.5G. The sphere is far smaller than the wavelength, and a value for a range is a mean over photon energy. The dip is the lowest clear local minimum from 390 to 750 nm, and its place is only rough.", "The lowest plasmon is taken as the first energy at which ε₁ rises through zero with an ε₂ under 2, or under 5 if that zero is sharp. The strongest peak of energy loss can lie far higher. Over 8 eV ε₁ often grazes zero, so the plasmon can be many eV wide, and another zero could have counted. Its energy hasn't been tested against measurement."], "caution": "The crystal's structure or ground state is in some doubt; see the notes after the results.", "values": {"unscreened_plasma_energy_of_free_electrons_eV": 8.36, "least_unscreened_plasma_energy_over_polarisations_eV": 8.28, "polarisation_of_plasmon_and_onset": "none, as they are those of the mean ε", "lowest_plasmon_eV": 23.05, "interband_onset_eV": null, "reflectance_percent": {"450 nm": 49, "550 nm": 46, "633 nm": 50, "650 nm": 52}, "permittivity_at_633_nm": {"ε1": -1.9, "ε2": 14}, "dip_in_reflectance": {"wavelength_nm": 560, "reflectance_percent": 46}, "interband_ε2": {"0.5 eV": 32, "0.75 eV": 11, "1 eV": 7.2, "1.25 eV": 8.3, "1.5 eV": 13, "2 eV": 13, "3 eV": 18, "5 eV": 21}, "plasmonic_quality_−ε1/ε2_at_633_nm": 0.13, "colour_CIELAB": {"L*": 75, "a*": 2, "b*": -1, "C*": 2}, "sunlight_absorbed_by_an_opaque_piece_percent": 34, "daylight_through_a_10_nm_film_percent": 29, "width_of_hyperbolic_range_eV": 0.0, "absorption_of_a_small_sphere_in_water_um2_per_um3": {"400 to 700 nm": 14, "700 to 1350 nm": 5.1}, "mean_interband_ε2_from_800_to_2500_nm": 12}, "structure": {"cell": {"a": 4.616, "c": 3.259}, "sites": [["Ta", "2e", 0, 0.5, 0.5], ["Nb", "1a", 0, 0, 0], ["W", "1c", 0.5, 0.5, 0]], "relaxed_in": "r²SCAN", "starting_structure": "a calculated one from the Alexandria database"}, "ground_state": {"method": "r²SCAN", "program": "dft", "energy_above_hull_meV_per_atom": 20, "magnetic_order": "none"}, "notes_on_the_results": {"notes": ["The free electrons' plasma energy is 8.36 eV (8.3 across c and 8.5 along c). The mean ε₁ first rises through zero at 2.06 eV, but with an ε₂ of 14 that is too damped to count as a plasmon. The lowest zero that is sharp, or has little loss, is the plasmon at 23.05 eV.", "Up to 8 eV, the mean ε₂ of the transitions between bands has local peaks of 18 at 3.2 eV and 21 at 5.0 eV. It is already over 1 at 0.3 eV, the lowest energy that is looked at, so no onset is given. A clear window, in which it stays under 1 just above the plasmon, is looked for only where the plasmon lies under 5 eV.", "Between 0.5 and 5 eV, a small sphere of it in water absorbs with its most prominent peak at 4.08 eV, where its cross-section for each volume is 28 μm² per μm³ and ε is 2.0 + 13i. The sphere's plasmon needs ε₁ near −3.5 and a small ε₂.", "From 3.50 eV to 3.62 eV, ε₁ is negative for one polarisation and positive for another. But to count as hyperbolic it has to be larger in size than ε₂ in both, and no such range is 0.05 eV wide. Within that stretch it comes nearest at 3.56 eV, where ε is 0.17 + 16i across c and −0.08 + 16i along c.", "The remaining notes are on the crystal's structure and ground state.", "Another structure of this formula, one from Alexandria in space group Fm-3m, lies 10 meV per atom below the crystal."]}, "run_times": {"this_property": ["r²SCAN single point with independent-particle optics (4 atoms, 882 k-points, 441-point k-mesh for the optics, 70 bands, k·p interpolation between the k-points): 17 s on 4 vCPUs (AMD EPYC)."]}}